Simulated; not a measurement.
{"material": "amorphous SiO₂/largely crystalline HfO₂ with an oxide layer of 75% La and 25% Dy", "family": "dipole layers between amorphous silica and largely crystalline hafnia", "design": {"dopant": "La", "codopant": "Dy", "share": 25}, "added_cations_1e14_per_cm2": {"Dy": 1.81, "La": 5.44}, "method": "Learned potentials made this structure. NEP89 quenched the two films, and PET-MAD relaxed them, and then, with every mass set to 25 u, melted the middle of the stack at 5000 K, held it at 3200 K for 4.5 ps, cooled it to 1400 K in 9 ps and then to 100 K, and relaxed it. r²SCAN in our DFT code at 500 eV (PAW, Γ point, dipole correction) then relaxed it for up to 12 steps, towards 0.12 eV/Å. Atoms tagged 0 stayed where the potentials put them, and those tagged 2 moved as one body. The undoped stacks' and crystalline oxides' values were calculated beforehand in our DFT code, with the same PAW files. A threshold shift is the vacuum step of a blank, which is the same stack with a layer of HfO₂, less this stack's. The learned potential is poor for open 4f shells, so it melted Y in place of Dy, and only the DFT relaxation tells the two apart. There Dy is trivalent, with its 4f electrons held in the core, so their levels are left out of the gap.", "check_against_measurements": "This method missed its check: for six elements, differences between mean shifts were 0.32 V off, where 0.25 was allowed and predicting no change gives 0.44. That supports a large change's direction, and not its size. The other quantities are unchecked. Measured with Dy alone, in other stacks: about −0.25 V from a 1 nm cap, of which an unknown share reached the interface (Van Elshocht et al., Journal of Vacuum Science and Technology B 27, 209, 2009).", "limits": "There is no silicon channel, gate metal or fixed charge, and the layer was put at the interface by hand. The potentials have no explicit long-range electrostatics. PET-MAD's energies favour large dipoles more than r²SCAN's do, so it probably exaggerates differences between layers. The slab's free faces can set its gap. The melt's height is fixed by an assumed volume for each oxide, which the added thickness mostly repeats.", "note": "This is one small glass. Its step scatters from glass to glass by 0.6 to 1.2 V, depending on the layer, so only the mean of many is a prediction. A state's shares are as our DFT code divides it among the atoms, and another division would give other shares.", "caution": "Some of these results are doubtful; see the notes after them.", "zero_of_the_shifts": "The blank only adds HfO₂ to HfO₂, which should shift nothing, yet its vacuum step lies 0.26 ± 0.05 V from that of the stack with no layer, for an unknown cause. So the zero of these shifts is unsure by about that much, and those from the blank were mostly more negative than the measured ones.", "threshold_shift_of_all_cells_V": {"mean": -0.62, "standard_error": 0.06, "cells": 127, "mean_from_the_stack_with_no_layer": -0.359}, "r2SCAN": {"vacuum_step_hafnia_less_silica_eV": -1.262, "slab_gap_eV": 3.956, "highest_filled_state_shares": {"O": 0.94, "Si": 0.01, "Hf": 0.03, "La": 0.02, "Dy": 0.0}, "lowest_empty_state_shares": {"O": 0.4, "Si": 0.0, "Hf": 0.6, "La": 0.0, "Dy": 0.0}, "threshold_shift_V": -0.077, "largest_force_left_eV_per_angstrom": 0.103, "dopants": {"Dy": {"effective_coordination_number": 4.83, "oxygen_bond_angstrom": 2.238, "share_of_its_oxygens_on_Si": 0.73, "share_of_its_oxygens_on_Hf": 0.45}, "La": {"effective_coordination_number": 4.89, "oxygen_bond_angstrom": 2.401, "share_of_its_oxygens_on_Si": 0.58, "share_of_its_oxygens_on_Hf": 0.58}}, "Si_O_Si_bridges": 38, "oxygens_on_one_Si": 20, "O_O_bonds": 0}, "structure_from_the_learned_potentials": {"cell_angstrom": [10.5, 10.5, 30.0], "elements": "O Si O O O O Si O O O Si O O O Si O O Si O Si O Si O O O Si O Si Si O Si Si O O O O Si O O O O O Si O O O O O Si Si Si Si O O O O O O O O Si O O Si Si Si O O Si O Si O Hf O O O Hf Hf Hf O O O Hf Hf O O O Hf Hf O O Hf O O O O Hf O O Hf Hf Hf O O O O O O Hf O Hf O O O O O Hf O Hf Hf O Hf O Hf O O O O O O Hf O Hf O O O O O Hf Hf O O O O O O La La La La O O La O O O O O Dy Dy O O O La", "tags": "10101111011001011011101010001011110111000010000100101010010000010110110022222221112212211212111112211222112221112121212121212121221122121211121111111111111111111111", "positions_angstrom": [[0.907, 4.723, 11.25], [9.276, 6.598, 9.015], [1.457, 10.05, 10.645], [2.996, 5.014, 5.298], [4.949, 3.034, 11.32], [8.787, 6.396, 10.522], [8.887, 8.715, 16.921], [9.893, 8.074, 12.361], [1.563, 6.036, 7.029], [8.954, 1.266, 12.873], [0.526, 7.624, 13.501], [9.256, 2.443, 7.582], [2.486, 1.594, 9.022], [0.279, 7.838, 19.666], [8.118, 1.306, 7.472], [3.486, 7.604, 19.342], [5.602, 5.101, 12.832], [5.619, 5.34, 8.569], [3.812, 0.697, 11.222], [2.69, 0.348, 10.072], [7.124, 2.82, 20.114], [3.418, 9.474, 7.552], [1.274, 1.449, 14.235], [8.483, 7.932, 8.497], [8.343, 9.953, 16.041], [4.455, 5.193, 6.001], [5.246, 6.572, 5.638], [1.819, 4.564, 6.365], [4.988, 8.792, 16.652], [4.248, 5.209, 7.659], [0.996, 3.045, 14.364], [0.436, 3.332, 10.528], [8.446, 4.413, 16.952], [7.909, 6.424, 12.901], [0.328, 7.123, 8.961], [5.002, 10.027, 17.73], [9.009, 2.857, 12.56], [9.346, 3.216, 11.0], [0.644, 3.569, 8.87], [4.739, 2.2, 7.715], [10.146, 8.079, 6.587], [4.772, 8.794, 6.976], [8.496, 7.431, 11.766], [6.522, 4.073, 8.05], [7.016, 1.912, 6.438], [3.622, 9.763, 9.155], [6.17, 6.789, 8.097], [7.659, 3.666, 12.991], [5.922, 2.996, 6.959], [5.887, 7.631, 6.723], [4.882, 1.589, 12.07], [8.675, 8.676, 7.071], [1.112, 9.11, 13.898], [8.685, 10.321, 7.12], [1.123, 2.098, 11.28], [0.257, 4.085, 6.262], [2.465, 3.141, 6.887], [7.539, 8.643, 11.348], [2.119, 8.528, 7.405], [7.323, 1.287, 8.886], [10.026, 3.853, 7.716], [3.101, 0.407, 6.819], [5.366, 3.873, 5.699], [4.868, 4.63, 11.461], [0.922, 7.451, 7.468], [7.132, 5.148, 13.458], [6.888, 5.178, 15.028], [9.201, 5.213, 8.116], [1.956, 5.161, 12.379], [5.488, 5.344, 10.157], [3.167, 1.871, 7.567], [7.318, 8.254, 6.233], [9.714, 2.499, 23.172], [8.36, 9.502, 24.633], [3.109, 5.998, 24.643], [8.359, 5.998, 24.634], [9.727, 5.997, 23.166], [7.058, 4.246, 24.272], [9.727, 9.5, 23.164], [9.538, 5.848, 21.065], [3.336, 2.474, 16.372], [9.612, 2.562, 21.093], [1.812, 7.748, 24.273], [7.064, 7.749, 24.264], [1.78, 5.67, 20.724], [8.301, 0.762, 22.682], [5.91, 2.5, 24.701], [0.142, 4.16, 20.432], [8.656, 7.617, 20.31], [3.051, 4.241, 22.692], [6.608, 2.035, 16.13], [1.805, 0.75, 24.28], [3.284, 1.445, 18.772], [4.89, 5.52, 20.909], [6.706, 7.939, 20.471], [5.964, 4.439, 18.439], [5.391, 8.986, 19.557], [0.657, 2.499, 24.702], [5.58, 4.246, 22.888], [1.985, 2.777, 17.78], [3.33, 4.272, 20.551], [4.475, 5.999, 23.17], [0.331, 4.246, 22.89], [5.919, 6.004, 24.692], [0.719, 3.414, 15.948], [1.756, 2.813, 20.501], [3.063, 7.751, 22.688], [5.579, 0.753, 22.888], [4.463, 2.5, 23.179], [1.733, 6.086, 17.028], [2.862, 0.953, 20.624], [3.179, 4.366, 18.572], [5.92, 9.497, 24.694], [3.428, 8.274, 16.538], [5.59, 7.75, 22.876], [9.307, 9.657, 20.92], [7.058, 0.751, 24.271], [0.191, 3.828, 18.502], [4.474, 9.5, 23.172], [10.438, 9.899, 18.993], [3.101, 2.502, 24.661], [2.007, 7.745, 20.622], [8.302, 4.24, 22.684], [6.703, 4.769, 20.202], [0.668, 6.002, 24.697], [4.139, 9.712, 20.986], [3.108, 9.502, 24.644], [4.314, 2.51, 21.046], [0.331, 0.753, 22.889], [3.05, 0.762, 22.693], [3.484, 6.378, 17.6], [9.113, 0.972, 18.887], [1.806, 4.246, 24.279], [8.351, 2.5, 24.652], [5.706, 7.63, 17.632], [0.342, 7.749, 22.879], [4.801, 5.501, 16.411], [8.314, 7.751, 22.679], [8.096, 1.079, 20.59], [6.9, 5.754, 17.071], [6.459, 0.213, 19.817], [0.667, 9.496, 24.695], [7.829, 6.031, 19.133], [0.894, 0.977, 17.62], [1.579, 9.924, 20.246], [8.446, 7.181, 16.59], [9.089, 2.287, 16.952], [6.403, 10.097, 10.021], [4.732, 3.628, 15.035], [5.522, 1.896, 18.26], [5.552, 9.207, 15.229], [2.106, 4.099, 13.682], [1.871, 10.091, 15.885], [0.052, 8.995, 17.056], [8.599, 8.83, 18.552], [10.105, 3.478, 13.626], [3.383, 5.151, 11.646], [10.408, 6.781, 14.682], [0.464, 0.284, 12.391], [10.263, 5.665, 16.46], [1.676, 6.682, 12.814], [6.264, 0.752, 11.919], [4.698, 1.716, 13.657], [6.845, 0.372, 14.401]]}, "structure_after_r2SCAN": {"cell_angstrom": [10.5, 10.5, 30.0], "elements": "O Si O O O O Si O O O Si O O O Si O O Si O Si O Si O O O Si O Si Si O Si Si O O O O Si O O O O O Si O O O O O Si Si Si Si O O O O O O O O Si O O Si Si Si O O Si O Si O Hf O O O Hf Hf Hf O O O Hf Hf O O O Hf Hf O O Hf O O O O Hf O O Hf Hf Hf O O O O O O Hf O Hf O O O O O Hf O Hf Hf O Hf O Hf O O O O O O Hf O Hf O O O O O Hf Hf O O O O O O La La La La O O La O O O O O Dy Dy O O O La", "tags": "10101111011001011011101010001011110111000010000100101010010000010110110022222221112212211212111112211222112221112121212121212121221122121211121111111111111111111111", "positions_angstrom": [[0.819, 4.892, 11.155], [9.276, 6.598, 9.015], [1.371, 10.139, 10.62], [2.996, 5.014, 5.298], [4.629, 3.188, 11.28], [8.772, 6.448, 10.522], [8.769, 9.124, 16.746], [9.762, 8.298, 12.261], [1.563, 6.036, 7.029], [8.858, 1.473, 12.814], [0.403, 7.848, 13.392], [9.256, 2.443, 7.582], [2.486, 1.594, 9.022], [0.078, 8.342, 19.487], [8.118, 1.306, 7.472], [3.282, 8.129, 19.112], [5.468, 5.241, 12.772], [5.619, 5.34, 8.569], [3.744, 0.721, 11.224], [2.658, 0.344, 10.057], [6.914, 3.315, 19.968], [3.418, 9.474, 7.552], [1.139, 1.738, 14.174], [8.483, 7.932, 8.497], [8.296, 10.376, 15.848], [4.455, 5.193, 6.001], [5.246, 6.572, 5.638], [1.819, 4.564, 6.365], [4.917, 9.169, 16.433], [4.248, 5.209, 7.659], [0.88, 3.344, 14.256], [0.392, 3.452, 10.512], [8.27, 4.811, 16.91], [7.772, 6.618, 12.82], [0.328, 7.123, 8.961], [4.899, 10.456, 17.45], [8.903, 3.054, 12.462], [9.283, 3.351, 10.905], [0.644, 3.569, 8.87], [4.739, 2.2, 7.715], [10.146, 8.079, 6.587], [4.772, 8.794, 6.976], [8.409, 7.564, 11.672], [6.522, 4.073, 8.05], [7.016, 1.912, 6.438], [3.622, 9.763, 9.155], [6.17, 6.789, 8.097], [7.542, 3.856, 12.869], [5.922, 2.996, 6.959], [5.887, 7.631, 6.723], [4.716, 1.75, 12.039], [8.675, 8.676, 7.071], [0.978, 9.327, 13.835], [8.685, 10.321, 7.12], [1.079, 2.258, 11.308], [0.257, 4.085, 6.262], [2.465, 3.141, 6.887], [7.409, 8.71, 11.194], [2.119, 8.528, 7.405], [7.323, 1.287, 8.886], [10.026, 3.853, 7.716], [3.101, 0.407, 6.819], [5.366, 3.873, 5.699], [4.717, 4.784, 11.41], [0.922, 7.451, 7.468], [7.017, 5.333, 13.359], [6.793, 5.401, 14.925], [9.201, 5.213, 8.116], [1.855, 5.423, 12.252], [5.489, 5.399, 10.145], [3.167, 1.871, 7.567], [7.318, 8.254, 6.233], [9.516, 3.039, 22.956], [8.161, 10.043, 24.417], [2.91, 6.539, 24.427], [8.16, 6.538, 24.418], [9.528, 6.538, 22.95], [6.859, 4.786, 24.056], [9.528, 10.04, 22.948], [9.364, 6.375, 20.865], [3.151, 2.917, 16.247], [9.43, 3.094, 20.877], [1.614, 8.288, 24.057], [6.865, 8.289, 24.048], [1.59, 6.181, 20.514], [8.102, 1.303, 22.466], [5.711, 3.041, 24.485], [-0.045, 4.693, 20.218], [8.455, 8.127, 20.112], [2.852, 4.781, 22.476], [6.473, 2.446, 15.983], [1.606, 1.291, 24.064], [3.14, 1.848, 18.582], [4.671, 6.062, 20.712], [6.509, 8.468, 20.261], [5.751, 4.923, 18.3], [5.191, 9.484, 19.334], [0.458, 3.039, 24.486], [5.381, 4.786, 22.672], [1.798, 3.214, 17.651], [3.136, 4.798, 20.339], [4.276, 6.539, 22.954], [0.132, 4.786, 22.674], [5.72, 6.544, 24.476], [0.578, 3.792, 15.816], [1.574, 3.309, 20.213], [2.865, 8.291, 22.472], [5.38, 1.293, 22.672], [4.264, 3.04, 22.963], [1.592, 6.616, 16.863], [2.663, 1.448, 20.424], [3.02, 4.832, 18.363], [5.722, 10.037, 24.478], [3.352, 8.689, 16.281], [5.391, 8.29, 22.66], [9.104, 10.192, 20.718], [6.859, 1.292, 24.055], [0.066, 4.407, 18.292], [4.276, 10.041, 22.956], [10.249, 10.404, 18.811], [2.902, 3.042, 24.445], [1.816, 8.262, 20.411], [8.103, 4.78, 22.468], [6.499, 5.261, 20.049], [0.469, 6.542, 24.481], [3.954, 10.229, 20.779], [2.91, 10.042, 24.428], [4.107, 3.038, 20.84], [0.132, 1.293, 22.673], [2.851, 1.303, 22.477], [3.357, 6.823, 17.405], [8.898, 1.471, 18.679], [1.607, 4.786, 24.063], [8.152, 3.041, 24.436], [5.56, 8.034, 17.482], [0.143, 8.29, 22.663], [4.659, 5.923, 16.195], [8.116, 8.291, 22.463], [7.896, 1.589, 20.383], [6.734, 6.165, 16.908], [6.257, 0.716, 19.617], [0.468, 10.036, 24.479], [7.632, 6.504, 18.986], [0.731, 1.394, 17.52], [1.372, 10.417, 20.088], [8.316, 7.591, 16.428], [8.882, 2.698, 16.71], [6.247, 10.216, 10.032], [4.596, 3.96, 14.909], [5.345, 2.38, 18.103], [5.593, 9.426, 15.026], [2.003, 4.365, 13.557], [1.761, 10.449, 15.788], [-0.077, 9.381, 16.915], [8.413, 9.308, 18.351], [9.976, 3.72, 13.516], [3.285, 5.459, 11.516], [10.269, 6.948, 14.518], [0.353, 0.465, 12.339], [10.12, 6.053, 16.413], [1.559, 6.944, 12.667], [6.163, 1.037, 11.863], [4.518, 1.902, 13.619], [6.739, 0.715, 14.286]]}, "notes_on_the_results": {"known_limit": "Where our DFT code holds a lanthanide's 4f shell in the core, it uses pslibrary's PAW files with an added f projector. That projector was set by agreement with VASP, so a repeat in VASP isn't wholly independent. "}, "run_times": ["melt and quench of 2 cells with the learned potential PET-MAD, 64 runs (164 atoms): 2,838 to 6,521 s each on 4 vCPUs (AMD EPYC, Intel Xeon).", "r²SCAN relaxation in our DFT code, 127 runs (164 atoms): 148 to 838 s each on 16 vCPUs (AMD EPYC, Intel Xeon).", "HSE06 single point in our DFT code, 4 runs (164 atoms): 502 to 893 s each on 16 vCPUs (AMD EPYC, Intel Xeon)."]}